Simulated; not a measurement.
{"formula": "WBr2Cl2", "space_group": "C2/m", "property": "band gap", "method": {"name": "HSE06, without phonons or spin–orbit coupling", "program": "dft", "known_error": "In our one test on a magnet of a 4d or 5d metal HSE06's gap was about 2 eV wider than the measured one, and in 44 magnetic insulators of 3d metals it missed by 0.7 eV on average."}, "notes": ["Whether the gap is direct is judged in the zone of the magnetic cell, which is twice as large as the crystal's primitive cell and folds its bands.", "Spin–orbit coupling, which is left out, may change this gap.", "An atomic sphere holds only a third to three quarters of a 4d or 5d ion's spin.", "The remaining notes are on the crystal's structure and ground state.", "The magnetic orders were compared without spin–orbit coupling, which is strong on W, and can change which is lowest.", "r²SCAN+U+rVV10 can choose the wrong magnetic order, or give one to a crystal that really has none.", "With a U, an order of the d orbitals can distort a crystal far more than it really does."], "caution": "The crystal's structure or ground state is in some doubt; see the notes after the results.", "values": {"band_gap_eV": 1.14, "gap_type": "indirect, but nearly direct", "least_direct_gap_eV": 1.16, "band_gap_with_spin_orbit_eV": null, "sizes_of_the_largest_moments_within_atomic_spheres_μB": {"W": 1.15}}, "structure": {"cell": {"a": 11.45, "b": 8.111, "c": 7.493, "beta": 129.42}, "sites": [["W", "4i", 0.0004, 0, 0.2456], ["Br", "4i", 0.2081, 0, 0.2058], ["Br", "4i", 0.2001, 0, 0.6982], ["Cl", "8j", -0.0001, 0.2859, 0.2455]], "relaxed_in": "r²SCAN+U+rVV10 (U = 3 eV on W)", "starting_structure": "a calculated one from the Open Quantum Materials Database"}, "ground_state": {"method": "r²SCAN+U+rVV10", "program": "dft", "energy_above_hull_meV_per_atom": 22, "band_gap_eV": 1.18, "band_gap_with_spin_orbit_eV": 1.2, "magnetic_order": "antiferromagnetic"}, "notes_on_the_results": {"notes": ["HSE06 with spin–orbit coupling isn't set up here for magnets. The change that the coupling makes in r²SCAN+U+rVV10 would leave a gap of 1.15 eV, but what it does to this partly filled shell there needn't hold in HSE06.", "The remaining notes are on the crystal's structure and ground state.", "A U works against bonds between atoms of Mo or W, and favours moments in their place. In this crystal, atoms of Mo or W have moments, and their polyhedra share edges or faces. Not all such neighbours really bond. But if these do, their moments, their couplings and the gap may be false, and a form with shorter bonds may be more stable.", "The gap in r²SCAN+U+rVV10 may be too narrow, but a U on Mo or W can also open a gap in a crystal that is really a metal."]}, "run_times": {"this_property": ["HSE06 single point with band energies, 2 runs (20 atoms, 18 k-points, bands at 8 k-points, spin-polarised): 45 s to 1.9 min each on 32 vCPUs.", "PBEsol+U single point, 2 runs (20 atoms, 4 k-points, spin-polarised): 12 s each on 4 vCPUs (Intel Xeon).", "PBEsol+U search for the lowest filling of the orbitals (20 atoms, 4 k-points, spin-polarised, light settings): 2.1 min on 4 vCPUs (Intel Xeon).", "Together these used 96 vCPU-minutes."]}}